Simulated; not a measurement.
{"formula": "NaTlBaCl6", "space_group": "P312", "property": "spin–orbit splittings at the band edges", "method": {"name": "r²SCAN with spin–orbit coupling", "program": "dft", "known_error": "In our tests on 11 semiconductors with no atom heavier than tellurium, r²SCAN's split-off energies were typically 5% under the measured ones (in Carrier and Wei, arXiv:cond-mat/0403409), while its gaps are usually too narrow, and its spin splittings have had only one test against measurement (Sakano et al., arXiv:1205.3005)."}, "notes": ["The bands, and so the gap, were made self-consistent with spin–orbit coupling, with no atom moved.", "Coordinates of k are in the reciprocal axes of the conventional cell.", "The remaining notes are on the crystal's structure and ground state.", "The gap of a halide in r²SCAN+rVV10 is typically 25 to 35% too narrow, by our tests."], "structure": {"cell": {"a": 6.91, "c": 6.517}, "sites": [["Na", "1a", 0, 0, 0], ["Tl", "1c", "1/3", "2/3", 0], ["Ba", "1f", "2/3", "1/3", 0.5], ["Cl", "6l", 0.0389, 0.3482, 0.2315]], "relaxed_in": "r²SCAN+rVV10", "starting_structure": "a calculated one from the Alexandria database"}, "values": {"r²SCAN_gap_without_the_coupling_eV": 2.9, "r²SCAN_gap_with_the_coupling_eV": 2.91, "valence_top_at": "near k = (0.37, −0.17, 0.04)", "conduction_bottom_at": "Γ", "valence_spin_splitting_meV": 13, "conduction_spin_splitting_meV": 0, "conduction_spin_splitting_coefficient_α_eV_Å": "under 0.05"}, "ground_state": {"method": "r²SCAN+rVV10", "program": "dft", "energy_above_hull_meV_per_atom": 43, "magnetic_order": "none"}, "notes_on_the_results": {"notes": ["Without the coupling, neither edge is a threefold level that lies clear of the other bands, so no split-off energy is given.", "Spins at the valence edge: the band's two branches lie 13 meV apart. The edge is a valley away from the k-points at which time reversal makes them meet, so it has no linear coefficient. Of such points the band comes nearest to the edge at M, 23 meV lower, near which its branches part by 2αk, with α of 0.06 eV Å along [0 2 −1] and next to nothing across it.", "Spins at the conduction edge: the band's two branches lie within 1 meV of each other. Near Γ they have no splitting that is linear in k, or one with a coefficient under 0.05 eV Å."]}, "run_times": {"this_property": ["r²SCAN single point, 2 runs (9 atoms): 9 s (4×4×4 k-mesh) and 20 s (150 k-points) on 4 vCPUs (Intel Xeon).", "r²SCAN single point with band energies, 2 runs (9 atoms, 4×4×4 k-mesh): 14 s (bands at 19 k-points) and 21 s (bands at 49 k-points) on 4 vCPUs (Intel Xeon).", "r²SCAN+SOC single point with band energies (9 atoms, 4×4×4 k-mesh, with a search for the band edges over many further k-points): 21 s on 16 vCPUs (Intel Xeon).", "Together these used 9.9 vCPU-minutes."]}}